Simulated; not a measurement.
{"step": "CH3CHC(O)CCHC* + O* → CH2CHC(O)CCHC* + OH*", "face": "Mo(110)", "about": "Part of a network of reactions for the thermal atomic layer deposition of Mo on itself. The slab was cut from the crystal at rev-vdW-DF2's lattice (a = 3.149 Å), and is 6.7 Å thick, with its lowest 50% of atoms held. In rev-vdW-DF2's tests of this slab with Cl, CO and an adatom, a finer k-mesh than the energies' moved an energy of adsorption by up to 0.03 eV (1.5%), a wider cell (where the site was the same) by 0.02 eV (0.8%), and more held layers by 0.02 eV (0.9%), where the percentages are of those energies' mean size. ", "method": "Plane-wave PAW DFT in our DFT code. rev-vdW-DF2 made the structures and vibrations, from starts that learned potentials proposed, and r²SCAN+rVV10, optB88-vdW and RPBE are single points on those structures. optB88-vdW is close kin to rev-vdW-DF2, so their agreement shows little, and RPBE has no dispersion, so it binds large fragments too weakly. A star marks what is adsorbed. Each fragment is alone in its cell on a clean face, where a film that grows is crowded and rough. Energies are electronic, with no zero-point energy unless they say so. The slab is Mo64, with its lowest 32 atoms held, in a cell of 1.12 nm² by 25 Å, with a dipole correction. Its k-mesh is 2×2 shifted for structures and 3×3 for energies, which are extrapolated from a Gaussian smearing of 0.2 eV. Each energy had a search for lower electronic states. rev-vdW-DF2's also tested for a magnet, and the other methods have spin only where it found one. Wavenumbers are with the slab held still, so by the reduced mass the stretch of a bond to one of its atoms is too low, by up to about half where that atom is much the lighter. Reactants and products are each at their lowest found, and apart, from runs that aren't among those timed here. Atoms count as bonded within 1.22 times the sum of their covalent radii plus 0.1 Å, and hollows of different stacking aren't told apart.", "search": "The learned potential PET-MAD began 18 scans and 40 guesses with the bonds half made, and refined the lowest, which it also tried at 24 other places. Another learned potential climbed from 32 copies of the lowest tops. DFT tried 4 of the lowest paths, and a lower one may exist. Moves between sites and conformers are taken to be faster than the step. One calculator jumped between all these structures, which is the likely cause of any warning on its trajectory's energy.", "known_errors": ["Against 15 barriers of small molecules on Ru, Rh, Ir and NiAl, derived from measurements (three are those of functionals that match molecular beams, one of them RPBE), the mean absolute error was 0.41 eV (46% of the mean size) in rev-vdW-DF2, 0.50 (55%) in r²SCAN+rVV10, 0.35 (39%) in optB88-vdW and 0.16 (18%) in RPBE. On average rev-vdW-DF2 put the 7 from the gas 0.56 eV (77%) too low, the 5 splittings on the surface 0.29 eV (31%) too low and the 3 recombinations 0.28 eV (22%) too high. In rev-vdW-DF2, 29 differences between them of over 0.2 eV (0.87 on average) were 58% off, and 86% had the right sign. So rev-vdW-DF2 missed our pass mark (0.2 eV and 25%, with differences under 50% off and 85% right in sign). RPBE met it. Trends between faces are barely tested. No measured case had a halogen, a precursor or a large ligand, or was on Mo or a silicide.", "A random 162 steps were searched again on PET-MAD alone, about three times as hard and from another seed. In rev-vdW-DF2 its top was over 0.1 eV lower (about 14% of a typical barrier) in 24, and that much higher in 11. Only 10 of the lower ones were converged saddles that lead to the products, and those were at most 0.5 eV lower.", "As a test of the program alone, VASP made r²SCAN+rVV10 single points on the same structures for 1099 steps of smaller fragments without spin. Its barriers differed from our DFT code's by a mean 0.004 eV (0.6% of their mean size), and by at most 0.03."], "outcome": "The top is a saddle that was converged on DFT's forces, with a negative curvature along its mode. DFT relaxations from its two sides gave the structures before and after it. Those could stop at 0.05 eV/Å, so either may be a shelf and no true minimum.", "top_above_the_reactants_eV": {"rev-vdW-DF2": 1.42, "r²SCAN+rVV10": 1.52, "optB88-vdW": 1.44, "RPBE": 1.47, "range": "0.10 eV, 7% of their mean size (0.10 eV without RPBE)"}, "reaction_energy_eV": {"rev-vdW-DF2": 0.55, "r²SCAN+rVV10": 0.46, "optB88-vdW": 0.68, "RPBE": 0.8, "range": "0.34 eV, 55% of their mean size (0.22 eV without RPBE)", "signs": "agree"}, "rates": {"about": "By transition-state theory, at kT/h over the highest in free energy of the top and the two sides, with no tunnelling, diffusion or count of equivalent paths. Where two fragments meet, a constant is per site, and is to be multiplied by both coverages. The adsorbate's atoms vibrate harmonically on a rigid slab, with imaginary modes and those under 50 cm⁻¹ raised to that, which understates the entropy of what is loosely bound.", "°C": [200, 300, 400], "forward": {"rev-vdW-DF2_zero_point_change_to_the_top_eV": -0.15, "rev-vdW-DF2_prefactor_over_the_top_at_300_°C_per_s": "4.0e+12", "log10_rate_constant_per_s": {"rev-vdW-DF2": [-1.0, 1.4, 3.1], "r²SCAN+rVV10": [-2.1, 0.5, 2.4], "optB88-vdW": [-1.2, 1.2, 3.0], "RPBE": [-1.5, 1.0, 2.7], "range": [1.1, 0.9, 0.7], "range_without_RPBE": [1.1, 0.9, 0.7]}}, "backward": {"rev-vdW-DF2_zero_point_change_to_the_top_eV": -0.08, "rev-vdW-DF2_prefactor_over_the_top_at_300_°C_per_s": "1.1e+13", "log10_rate_constant_per_s": {"rev-vdW-DF2": [4.7, 6.1, 7.2], "r²SCAN+rVV10": [2.7, 4.5, 5.8], "optB88-vdW": [5.8, 7.1, 8.0], "RPBE": [6.8, 7.9, 8.7], "range": [4.1, 3.4, 2.9], "range_without_RPBE": [3.1, 2.6, 2.2]}}}, "in_rev-vdW-DF2": {"apart": {"CH3CHC(O)CCHC*": "C to 3 Mo; C to 1 Mo (×3); C to 2 Mo; O to 2 Mo", "O*": "O to 3 Mo", "CH2CHC(O)CCHC*": "C to 3 Mo (×3); C to 1 Mo; O to 2 Mo; C to 2 Mo (×2)", "OH*": "O to 3 Mo"}, "along_the_path": {"before": {"eV_against_the_top_on_the_structures_mesh": -1.43, "parting_C9–H10_Å": 1.1, "forming_H10–O13_Å": 2.4, "bonded": "C to 3 Mo; C to 1 Mo (×3); C to 2 Mo; O to 2 Mo; O to 3 Mo"}, "top": {"eV_against_the_top_on_the_structures_mesh": 0.0, "parting_C9–H10_Å": 1.55, "forming_H10–O13_Å": 1.15, "bonded": "C to 3 Mo (×2); C to 1 Mo (×2); O to 2 Mo; O to 3 Mo"}, "after": {"eV_against_the_top_on_the_structures_mesh": -0.19, "parting_C9–H10_Å": 2.73, "forming_H10–O13_Å": 0.98, "bonded": "C to 3 Mo (×2); C to 1 Mo (×2); O to 2 Mo; O to 3 Mo"}}, "at_the_top": {"bonds_to_the_slab_Å": {"C1–Mo(s)": [2.05, 2.15, 2.2], "C2–Mo(s)": [2.28], "C4–Mo(s)": [2.2, 2.35, 2.63], "C5–Mo(s)": [2.24], "O6–Mo(s)": [2.18, 2.19], "O13–Mo(s)": [2.1, 2.13, 2.29]}, "own_bonds_Å": {"C1–C2": 1.44, "C2–C4": 1.44, "C4–C5": 1.47, "C5–O6": 1.39, "C5–C7": 1.43, "C7–C9": 1.4, "H10–O13": 1.15}, "bader_charge_e": -2.89, "bader_charges_e": {"C1": -0.84, "C2": -0.12, "C4": -0.45, "C5": 0.34, "O6": -1.1, "C7": -0.03, "C9": -0.15, "O13": -1.15}, "work_function_eV": {"clean": 4.84, "with_it": 4.49}, "d_band_centre_of_the_bonded_atoms_when_clean_eV": -0.21, "largest_move_of_a_slab_atom_Å": 0.14, "wavenumbers_cm-1": "1081i 114 133 178 225 274 287 315 327 359 381 399 421 483 495 511 542 555 650 670 806 822 886 922 994 1085 1127 1140 1192 1203 1239 1276 1308 1404 1532 2975 3018 3048 3103", "structure_Å": "C1 0.00 0.00 1.34; C2 0.07 -1.18 2.16; H3 -0.58 -1.28 3.04; C4 0.90 -2.26 1.69; C5 0.71 -3.64 2.15; O6 1.65 -4.56 1.71; C7 -0.40 -4.10 2.91; H8 -1.11 -3.31 3.17; C9 -0.73 -5.39 3.33; H10 -1.85 -5.71 2.32; H11 0.00 -6.20 3.23; H12 -1.43 -5.48 4.17; O13 -2.53 -5.82 1.40; Mo(s) -0.59 -1.57 0.01; Mo(s) -1.49 1.03 0.08; Mo(s) 1.31 0.95 0.07; Mo(s) 0.32 -4.19 0.02; Mo(s) 2.27 -1.69 0.07; Mo(s) 3.12 -4.24 0.13; Mo(s) -4.15 -6.76 0.07; Mo(s) -1.36 -6.84 -0.02; Mo(s) -2.39 -4.19 0.03"}}, "run_times": ["a search for a fragment's poses with the learned potential PET-MAD (76 atoms): 364 s on 16 vCPUs (AMD EPYC).", "a search for a step's saddles with the learned potential PET-MAD (77 atoms): 392 s on 16 vCPUs (AMD EPYC).", "rev-vdW-DF2 search for a saddle and its ends in our DFT code, with the learned potential PET-MAD choosing the steps, 2 runs (77 atoms): 537 to 1,321 s each on 16 vCPUs (AMD EPYC).", "rev-vdW-DF2 relaxation of a slab in our DFT code (64 atoms): 29 s on 16 vCPUs (AMD EPYC).", "rev-vdW-DF2 single point on a slab in our DFT code, with a search for lower electronic states, 3 runs (64 to 77 atoms): 20 to 363 s each on 16 vCPUs (AMD EPYC).", "r²SCAN+rVV10 single point on a slab in our DFT code, with a search for lower electronic states, 2 runs (64 to 77 atoms): 166 to 243 s each on 16 vCPUs (AMD EPYC).", "optB88-vdW single point on a slab in our DFT code, with a search for lower electronic states, 2 runs (64 to 77 atoms): 41 to 61 s each on 16 vCPUs (AMD EPYC).", "RPBE single point on a slab in our DFT code, with a search for lower electronic states, 2 runs (64 to 77 atoms): 45 to 58 s each on 16 vCPUs (AMD EPYC).", "searches for saddles and their ends with a learned potential, and not DFT (77 atoms): 17 s on one shared H100.", "rev-vdW-DF2 force constants of an adsorbate by finite differences in our DFT code, 3 runs (77 atoms): 502 to 596 s each on 16 vCPUs (AMD EPYC, Intel Xeon)."]}